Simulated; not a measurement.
{"formula": "NiP3O9", "space_group": "P-1", "property": "magnetic ground state among collinear orders", "method": {"name": "r²SCAN+U (U = 2.4 eV on Ni)", "program": "dft", "known_error": "On oxides and halides with a U in our tests, it told rightly whether a magnet has a net moment or is an antiferromagnet in 158 of 184, missed measured ordered moments by 0.3 μB on average, and gave an order to 10 of 11 that really have none. Its competing phases and elements may have used any of our builds. Put on one zero, their energies agreed within 0.13 meV per atom in nine of ten, but about one magnetic run in fifty ended in another state."}, "notes": ["The moments are spins alone, and a site's is that within a sphere whose radius is about 0.4 of its atom's shortest bond.", "A label such as O2 counts that element's sites, in the structure's order.", "In our tests on oxides, the gap in r²SCAN with a U missed measured ones by 0.5 eV on average, and was about as often too wide as too narrow."], "caution": "Some of these results are doubtful; see the notes after them.", "values": {"magnetic_order": "antiferromagnetic", "kind_of_order_is_decided_in_this_method": true, "net_moment_μB_per_formula_unit": 0.0, "site_moments_μB": {"Ni": [1.79, -1.79], "O2": [0.06, -0.06], "O3": [0.04, -0.04], "O4": [0.24, -0.24], "O8": [0.41, -0.41]}, "list_of_orders": [{"order": "the ground state's order (spins opposed in none of the Ni–Ni pairs at 3.24 Å, all at 5.29 Å, all at 5.40 Å and all at 5.99 Å)", "energy_meV_per_magnetic_atom": -6.0}, {"order": "spins opposed in all of the Ni–Ni pairs at 3.24 Å, none at 5.29 Å, all at 5.40 Å and all at 5.99 Å", "energy_meV_per_magnetic_atom": -5.2}, {"order": "spins opposed in all of the Ni–Ni pairs at 3.24 Å, all at 5.29 Å, all at 5.40 Å and none at 5.99 Å", "energy_meV_per_magnetic_atom": -4.9}, {"order": "spins opposed in all of the Ni–Ni pairs at 3.24 Å, none at 5.29 Å, all at 5.40 Å and none at 5.99 Å", "energy_meV_per_magnetic_atom": -3.4}, {"order": "parallel spins", "energy_meV_per_magnetic_atom": 0}]}, "structure": {"cell": {"a": 6.522, "b": 6.855, "c": 7.343, "alpha": 103.1, "beta": 93.01, "gamma": 94.6}, "sites": [["Ni", "2i", 0.1472, 0.093, 0.3631], ["P", "2i", 0.142, 0.2191, 0.9616], ["P", "2i", 0.3164, 0.475, 0.7299], ["P", "2i", 0.3378, 0.9064, 0.7079], ["O", "2i", 0.0538, 0.8468, 0.1566], ["O", "2i", 0.1411, 0.2633, 0.1687], ["O", "2i", 0.1631, 0.9185, 0.5692], ["O", "2i", 0.1915, 0.3533, 0.5595], ["O", "2i", 0.2467, 0.4243, 0.917], ["O", "2i", 0.2864, 0.7036, 0.7782], ["O", "2i", 0.3155, 0.0678, 0.8982], ["O", "2i", 0.4626, 0.5665, 0.3063], ["O", "2i", 0.4486, 0.0779, 0.3431]], "relaxed_in": "r²SCAN+U (U = 2.4 eV on Ni)", "starting_structure": "a calculated one from the Alexandria database"}, "ground_state": {"method": "r²SCAN+U", "program": "dft", "energy_above_hull_meV_per_atom": 99}, "notes_on_the_results": {"notes": ["By their coarse meshes of k-points, the list's energies can be several meV off.", "Another structure of this formula, one from the Materials Project in space group P1, lies 37 meV per atom below the crystal.", "Spins are parallel out to 3.24 Å, and opposed in all of the Ni–Ni pairs at 5.29 Å and in all at 5.40 Å. The spins form (−1 1 1) layers 1.5 to 2.4 Å apart, two up and two down.", "This is the lowest state found from 17 collinear starts. The list's distances and energies, per Ni, are from rougher runs with fewer k-points, on the structure relaxed from parallel spins. With the full k-points, and relaxed only where that promised a gain, this state lies 6.0 meV per Ni below parallel spins. Relaxing this order promised next to no gain, so its structure is the one to which the parallel start relaxed. The list leaves out further states, from −3.3 up."]}}